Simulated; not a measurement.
{"material": "Ir(001) on Mo₂C(111) (ζ-Fe₂N structure)", "family": "metal films on ceramics with which they would react", "design": {"metal": "Ir(001)", "substrate": "Mo2C(111)"}, "interface": "Ir(001) on Mo₂C(111) (ζ-Fe₂N structure)", "metal_structure": "fcc", "model": "A clean film on a clean face, at 0 K. It is strained to a common cell with at least six of its atoms to a layer, and never to a smaller one or a multiple of that, even where the two lattices match, so it usually meets the face at many different sites. The work of adhesion is the work to part them, or twice the metal's surface energy if that is less. The contact angle follows from it by the Young–Dupré equation.", "method": "r²SCAN+rVV10 with PAW at 450 eV, in the DFT code. The learned potential PET-MAD searched for the face's reconstruction and the film's placing, and DFT relaxed the lowest that it found, with the ceramic's lower half held and the film's outer layers rigid. There is no dipole correction. Each material's crystal and surface energy, and an insulator's band edges, were calculated once beforehand, and aren't among this design's timed runs.", "check_against_measurements": {"summary": "This method failed its check. On 45 pairs that would react, changes in the work of adhesion were 1.3 J/m² from those of liquid drops, mostly read at second hand, where 0.45 was allowed and predicting none gives 0.94. Under half of the large changes had the right sign. The drops' works were divided by 0.78, for temperature. A real drop lies on the products of its reaction, while this film lies on the unreacted crystal. The angle was not scored, and the height and any barrier are unchecked.", "properties": {}}, "work_of_adhesion_J_per_m2": 4.78, "work_to_part_J_per_m2": 4.78, "work_to_part_before_sides_relax_J_per_m2": 5.77, "work_to_part_by_PET_MAD_J_per_m2": 3.82, "given_back_as_sides_relax_J_per_m2": {"film": 0.5, "ceramic": 0.49}, "contact_angle_degrees": 70, "metal_surface_energy_J_per_m2": 3.55, "ceramic_surface_energy_mean_of_both_faces_J_per_m2": 3.09, "first_layer_above_highest_ceramic_atom_angstrom": 1.59, "first_layer_to_nearest_ceramic_atom": {"Ir–Mo": {"least_angstrom": 2.43, "mean_angstrom": 2.58, "film_atoms": 14, "film_atoms_near_the_least": 14, "near_means_within_angstrom": 0.35}, "Ir–C": {"least_angstrom": 2.09, "mean_angstrom": 2.88, "film_atoms": 14, "film_atoms_near_the_least": 5, "near_means_within_angstrom": 0.35}}, "in_the_top_angstrom_of_a_cell_of_the_bare_face": "3 Mo and 2 C", "area_angstrom2": 98.0, "film_principal_strains": [-0.0004, -0.0477], "angle_as_laid_between_film_shortest_in_plane_bond_and_face_shortest_repeat_degrees": 22.1, "k_mesh": [4, 2, 1], "crystals": ["Mo₂C is indexed in Pbcn, with a = 4.718 Å, b = 6.040 Å, c = 5.197 Å, as DFT relaxed it. It started from the Materials Project's entry mp-1552, which PET-MAD relaxed first."], "structure_relaxed_by_PET_MAD": {"cell_angstrom": [[-3.171, 6.978, 0.0], [-10.868, -6.978, 0.0], [0.0, 0.0, 26.846]], "elements": ["Mo", "Mo", "Mo", "Mo", "Mo", "Mo", "C", "C", "C", "C", "Mo", "Mo", "Mo", "Mo", "C", "C", "C", "C", "Mo", "Mo", "Mo", "Mo", "Mo", "Mo", "Mo", "Mo", "Mo", "Mo", "Mo", "Mo", "C", "C", "C", "C", "Mo", "Mo", "Mo", "Mo", "C", "C", "C", "C", "Mo", "Mo", "Mo", "Mo", "Mo", "Mo", "Mo", "Mo", "Mo", "Mo", "Mo", "Mo", "C", "C", "C", "C", "Mo", "Mo", "Mo", "Mo", "C", "C", "C", "C", "Mo", "Mo", "Mo", "Mo", "Mo", "Mo", "Ir", "Ir", "Ir", "Ir", "Ir", "Ir", "Ir", "Ir", "Ir", "Ir", "Ir", "Ir", "Ir", "Ir", "Ir", "Ir", "Ir", "Ir", "Ir", "Ir", "Ir", "Ir", "Ir", "Ir", "Ir", "Ir", "Ir", "Ir", "Ir", "Ir", "Ir", "Ir", "Ir", "Ir", "Ir", "Ir", "Ir", "Ir", "Ir", "Ir", "Ir", "Ir", "Ir", "Ir", "Ir", "Ir", "Ir", "Ir", "Ir", "Ir", "Ir", "Ir", "Ir", "Ir", "Ir", "Ir"], "positions_angstrom": [[-4.272, 0.836, 5.5], [-11.291, 0.836, 5.5], [-1.466, 0.463, 6.064], [-8.486, 0.463, 6.064], [-6.262, -1.49, 6.278], [-13.281, -1.49, 6.278], [-2.832, 2.102, 6.064], [-9.851, 2.102, 6.064], [-4.445, 5.328, 6.086], [-8.293, -1.649, 6.086], [-3.3, -1.716, 6.608], [-10.319, -1.716, 6.608], [-4.332, 3.382, 6.91], [-8.18, -3.595, 6.91], [-6.412, 3.217, 6.891], [-10.26, -3.76, 6.891], [-4.776, -0.235, 7.039], [-11.796, -0.235, 7.039], [-1.436, 3.144, 7.264], [-8.456, 3.144, 7.264], [-6.292, 1.204, 7.472], [-10.14, -5.774, 7.472], [-3.293, 0.91, 8.03], [-10.313, 0.91, 8.03], [-4.332, 6.031, 8.271], [-8.18, -0.946, 8.271], [-5.282, -1.238, 8.809], [-12.301, -1.238, 8.809], [-6.242, 3.809, 9.06], [-10.09, -3.168, 9.06], [-6.734, 0.193, 9.286], [-10.583, -6.784, 9.286], [-5.149, -3.296, 9.286], [-12.168, -3.296, 9.286], [-3.379, 3.549, 9.51], [-7.227, -3.429, 9.51], [-1.153, 1.638, 9.86], [-8.178, 1.661, 9.875], [-3.25, 1.522, 10.078], [-10.245, 1.515, 10.096], [-4.815, 4.982, 10.067], [-8.653, -1.933, 10.002], [-5.337, 1.404, 10.362], [-9.152, -5.606, 10.283], [-3.078, -0.529, 10.549], [-10.106, -0.535, 10.571], [-3.34, 6.088, 11.055], [-7.255, -0.761, 11.067], [-5.068, -2.728, 11.288], [-11.998, -2.761, 11.342], [-5.232, 3.93, 11.855], [-9.024, -3.054, 11.684], [-3.015, 1.984, 12.126], [-10.143, 2.023, 12.159], [-3.561, -1.565, 12.23], [-10.618, -1.579, 12.27], [-5.079, 1.96, 12.606], [-9.031, -5.061, 12.392], [-7.209, 1.828, 12.645], [-11.062, -5.393, 12.466], [-5.089, -0.154, 12.729], [-11.956, -0.039, 13.127], [-3.175, 6.623, 13.221], [-7.16, -0.116, 13.28], [-1.498, 3.03, 13.237], [-8.844, 3.139, 13.228], [-2.077, -0.515, 13.344], [-9.248, -0.462, 13.365], [-2.944, 4.537, 13.396], [-7.009, -2.187, 13.444], [-4.184, -2.599, 13.834], [-10.467, -3.055, 13.786], [-2.202, 0.676, 15.577], [-3.697, 4.035, 15.686], [-4.495, 1.663, 14.567], [-5.249, -0.746, 15.45], [-6.002, 5.121, 15.725], [-6.772, 2.55, 15.56], [-7.722, 0.133, 15.421], [-8.653, -2.392, 15.516], [-9.335, 3.521, 15.483], [-10.313, 1.128, 15.223], [-11.186, -1.32, 15.492], [-1.291, 3.058, 15.442], [-12.745, 2.084, 15.448], [-2.855, 6.604, 15.293], [-0.366, 1.367, 17.41], [-1.923, 4.841, 17.458], [-2.864, 2.353, 17.521], [-3.689, -0.145, 17.519], [-4.339, 5.88, 17.531], [-5.299, 3.343, 17.562], [-6.098, 0.846, 17.522], [-6.983, -1.612, 17.458], [-7.762, 4.316, 17.48], [-8.581, 1.799, 17.421], [-9.478, -0.64, 17.42], [-10.36, -3.15, 17.465], [-11.063, 2.841, 17.433], [-11.94, 0.367, 17.465], [-2.019, 0.605, 19.429], [-3.604, 4.093, 19.429], [-4.478, 1.601, 19.429], [-5.35, -0.891, 19.429], [-6.063, 5.09, 19.429], [-6.936, 2.598, 19.429], [-7.809, 0.106, 19.429], [-8.682, -2.386, 19.429], [-9.395, 3.595, 19.429], [-10.268, 1.103, 19.429], [-11.141, -1.389, 19.429], [-1.146, 3.097, 19.429], [-12.727, 2.1, 19.429], [-2.732, 6.585, 19.429], [-0.353, 1.352, 21.346], [-1.939, 4.841, 21.346], [-2.812, 2.349, 21.346], [-3.685, -0.143, 21.346], [-4.397, 5.838, 21.346], [-5.27, 3.346, 21.346], [-6.143, 0.854, 21.346], [-7.016, -1.638, 21.346], [-7.729, 4.342, 21.346], [-8.602, 1.851, 21.346], [-9.475, -0.641, 21.346], [-10.348, -3.133, 21.346], [-11.061, 2.847, 21.346], [-11.934, 0.355, 21.346]]}, "structure_relaxed_by_DFT": {"cell_angstrom": [[-3.171, 6.978, 0.0], [-10.868, -6.978, 0.0], [0.0, 0.0, 26.846]], "elements": ["Mo", "Mo", "Mo", "Mo", "Mo", "Mo", "C", "C", "C", "C", "Mo", "Mo", "Mo", "Mo", "C", "C", "C", "C", "Mo", "Mo", "Mo", "Mo", "Mo", "Mo", "Mo", "Mo", "Mo", "Mo", "Mo", "Mo", "C", "C", "C", "C", "Mo", "Mo", "Mo", "Mo", "C", "C", "C", "C", "Mo", "Mo", "Mo", "Mo", "Mo", "Mo", "Mo", "Mo", "Mo", "Mo", "Mo", "Mo", "C", "C", "C", "C", "Mo", "Mo", "Mo", "Mo", "C", "C", "C", "C", "Mo", "Mo", "Mo", "Mo", "Mo", "Mo", "Ir", "Ir", "Ir", "Ir", "Ir", "Ir", "Ir", "Ir", "Ir", "Ir", "Ir", "Ir", "Ir", "Ir", "Ir", "Ir", "Ir", "Ir", "Ir", "Ir", "Ir", "Ir", "Ir", "Ir", "Ir", "Ir", "Ir", "Ir", "Ir", "Ir", "Ir", "Ir", "Ir", "Ir", "Ir", "Ir", "Ir", "Ir", "Ir", "Ir", "Ir", "Ir", "Ir", "Ir", "Ir", "Ir", "Ir", "Ir", "Ir", "Ir", "Ir", "Ir", "Ir", "Ir", "Ir", "Ir"], "positions_angstrom": [[-4.272, 0.836, 5.5], [-11.291, 0.836, 5.5], [-1.466, 0.463, 6.064], [-8.486, 0.463, 6.064], [-6.262, -1.49, 6.278], [-13.281, -1.49, 6.278], [-2.832, 2.102, 6.064], [-9.851, 2.102, 6.064], [-4.445, 5.328, 6.086], [-8.293, -1.649, 6.086], [-3.3, -1.716, 6.608], [-10.319, -1.716, 6.608], [-4.332, 3.382, 6.91], [-8.18, -3.595, 6.91], [-6.412, 3.217, 6.891], [-10.26, -3.76, 6.891], [-4.776, -0.235, 7.039], [-11.796, -0.235, 7.039], [-1.436, 3.144, 7.264], [-8.456, 3.144, 7.264], [-6.292, 1.204, 7.472], [-10.14, -5.774, 7.472], [-3.293, 0.91, 8.03], [-10.313, 0.91, 8.03], [-4.332, 6.031, 8.271], [-8.18, -0.946, 8.271], [-5.282, -1.238, 8.809], [-12.301, -1.238, 8.809], [-6.242, 3.809, 9.06], [-10.09, -3.168, 9.06], [-6.734, 0.193, 9.286], [-10.583, -6.784, 9.286], [-5.149, -3.296, 9.286], [-12.168, -3.296, 9.286], [-3.379, 3.549, 9.51], [-7.227, -3.429, 9.51], [-1.145, 1.644, 9.86], [-8.165, 1.666, 9.88], [-3.247, 1.532, 10.095], [-10.246, 1.529, 10.105], [-4.808, 4.977, 10.075], [-8.668, -1.938, 9.993], [-5.35, 1.42, 10.37], [-9.179, -5.597, 10.316], [-3.084, -0.536, 10.53], [-10.116, -0.535, 10.554], [-3.341, 6.104, 11.061], [-7.258, -0.772, 11.056], [-5.064, -2.676, 11.259], [-11.978, -2.754, 11.333], [-5.251, 3.944, 11.84], [-8.986, -3.052, 11.675], [-3.019, 1.984, 12.132], [-10.149, 2.012, 12.158], [-3.561, -1.53, 12.23], [-10.618, -1.552, 12.254], [-5.085, 1.971, 12.628], [-9.038, -5.024, 12.456], [-7.212, 1.838, 12.576], [-11.086, -5.372, 12.476], [-5.102, -0.137, 12.779], [-11.967, -0.002, 13.127], [-3.182, 6.638, 13.221], [-7.19, -0.096, 13.266], [-1.51, 3.068, 13.226], [-8.85, 3.137, 13.207], [-2.098, -0.456, 13.317], [-9.275, -0.467, 13.386], [-2.979, 4.544, 13.364], [-7.034, -2.178, 13.422], [-4.203, -2.608, 13.815], [-10.421, -3.056, 13.756], [-2.129, 0.627, 15.595], [-3.659, 4.03, 15.662], [-4.418, 1.629, 14.583], [-5.217, -0.764, 15.459], [-5.974, 5.092, 15.664], [-6.741, 2.544, 15.541], [-7.67, 0.121, 15.376], [-8.598, -2.412, 15.469], [-9.343, 3.504, 15.446], [-10.259, 1.082, 15.351], [-11.16, -1.355, 15.45], [-1.282, 3.035, 15.376], [-12.703, 2.079, 15.426], [-2.798, 6.584, 15.282], [-0.336, 1.371, 17.381], [-1.896, 4.826, 17.438], [-2.836, 2.337, 17.462], [-3.662, -0.162, 17.483], [-4.318, 5.872, 17.483], [-5.262, 3.335, 17.514], [-6.075, 0.838, 17.478], [-6.961, -1.619, 17.424], [-7.726, 4.305, 17.433], [-8.542, 1.797, 17.384], [-9.458, -0.64, 17.368], [-10.33, -3.152, 17.404], [-11.04, 2.83, 17.409], [-11.917, 0.356, 17.407], [-1.992, 0.596, 19.393], [-3.577, 4.085, 19.393], [-4.45, 1.593, 19.393], [-5.323, -0.899, 19.393], [-6.036, 5.082, 19.393], [-6.909, 2.59, 19.393], [-7.782, 0.098, 19.393], [-8.655, -2.394, 19.393], [-9.368, 3.586, 19.393], [-10.241, 1.094, 19.393], [-11.114, -1.398, 19.393], [-1.118, 3.088, 19.393], [-12.699, 2.091, 19.393], [-2.704, 6.577, 19.393], [-0.326, 1.344, 21.311], [-1.911, 4.832, 21.311], [-2.784, 2.34, 21.311], [-3.657, -0.152, 21.311], [-4.37, 5.829, 21.311], [-5.243, 3.337, 21.311], [-6.116, 0.845, 21.311], [-6.989, -1.647, 21.311], [-7.702, 4.334, 21.311], [-8.575, 1.842, 21.311], [-9.448, -0.65, 21.311], [-10.321, -3.142, 21.311], [-11.034, 2.839, 21.311], [-11.906, 0.347, 21.311]]}, "notes_on_the_results": {"warnings": ["By PET-MAD's energies of known phases, these two would react, by 0.28 eV an atom. This is their contact before any new phase has grown."]}, "run_times": ["search of a film's placings with PET-MAD (128 atoms): 150 s on 16 vCPUs (Intel Xeon).", "r²SCAN+rVV10 relaxation of a slab, 5 runs (56 to 128 atoms): 39 to 741 s each on 16 vCPUs (AMD EPYC, Intel Xeon)."]}